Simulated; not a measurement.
{"formula": "BaAlV2O8", "space_group": "P-3m1", "property": "optical response and colour of a metal", "method": {"name": "r²SCAN", "program": "dft", "known_error": "In our tests on 21 metals, its reflectance near 633 nm missed the measured one by 4 percentage points in the median, but by 19 to 28 in copper, TiN and AuAl₂, and in an earlier test by 38 in VN."}, "notes": ["The spectrum is that of independent particles, without local fields or spin–orbit coupling. The free electrons' damping isn't calculated, but taken as 0.1 eV. The transitions between bands are smeared by 0.1 eV, and their lifetimes, which would smooth peaks and dips, are left out.", "A reflectance is a flat surface's at normal incidence, and the colour is that of its mirror reflection in daylight. They and ε are means over polarisations. The film is free-standing and has that mean ε, and the sunlight is AM1.5G. The sphere is far smaller than the wavelength, and a value for a range is a mean over photon energy.", "These are the figures of the magnetic order that is given, and can change much with that order. The plasma energy and colour can be far off if the moments are false.", "The lowest plasmon is taken as the first energy at which ε₁ rises through zero with an ε₂ under 2, or under 5 if that zero is sharp. The strongest peak of energy loss can lie far higher.", "The remaining notes are on the crystal's structure and ground state.", "r²SCAN can give a metal moments that are too large, or that the real one lacks, and can choose the wrong order."], "caution": "The crystal's structure or ground state is in some doubt; see the notes after the results.", "structure": {"cell": {"a": 5.41, "c": 7.103}, "sites": [["Ba", "1a", 0, 0, 0], ["Al", "1b", 0, 0, 0.5], ["V", "2d", "1/3", "2/3", 0.2674], ["O", "2d", "1/3", "2/3", 0.0333], ["O", "6i", 0.1588, 0.8412, 0.3407]], "relaxed_in": "r²SCAN", "starting_structure": "a calculated one from the Alexandria database"}, "values": {"unscreened_plasma_energy_of_free_electrons_eV": 1.09, "least_unscreened_plasma_energy_over_polarisations_eV": 0.62, "polarisation_of_plasmon_and_onset": "across c", "lowest_plasmon_eV": 1.02, "interband_onset_eV": null, "width_of_clear_window_above_plasmon_eV": 3.02, "reflectance_percent": {"450 nm": 11, "550 nm": 10, "633 nm": 8, "650 nm": 8}, "permittivity_at_633_nm": {"ε1": 3.2, "ε2": 0.09}, "interband_ε2": {"0.5 eV": 7.3, "0.75 eV": 2.5, "1 eV": 0.5, "1.25 eV": 0.14, "1.5 eV": 0.15, "2 eV": 0.08, "3 eV": 0.3, "5 eV": 3.0}, "colour_CIELAB": {"L*": 37, "a*": -2, "b*": -4, "C*": 5}, "sunlight_absorbed_by_an_opaque_piece_percent": 85, "daylight_through_a_10_nm_film_percent": 96, "width_of_hyperbolic_range_eV": 0.0, "absorption_of_a_small_sphere_in_water_um2_per_um3": {"400 to 700 nm": 1.2, "700 to 1350 nm": 2.2}, "mean_interband_ε2_from_800_to_2500_nm": 1.5}, "ground_state": {"method": "r²SCAN", "program": "dft", "energy_above_hull_meV_per_atom": 92, "magnetic_order": "ferromagnetic", "kind_of_order_is_decided_in_this_method": false}, "notes_on_the_results": {"notes": ["The free electrons' plasma energy is 1.09 eV (1.3 across c and 0.6 along c). The plasmon is given for light polarised across c, where the crystal conducts best. With the transitions between bands, the lowest plasmon lies at 1.02 eV, where that polarisation's ε₁ rises through zero and ε₂, with the free electrons' part, is 0.45. By axis, the lowest plasmons are: 1.02 eV across c and 1.03 eV (a zero at 0.10 eV is too damped) along c.", "Up to 8 eV, the mean ε₂ of the transitions between bands has local peaks of 0.42 at 2.8 eV, 3.9 at 4.6 eV and 4.3 at 6.5 eV. For light polarised across c, the ε₂ of the transitions between bands is already over 1 at 0.3 eV, the lowest energy that is looked at, so no onset is given. But it falls under 1 higher up. Counting only energies below 5 eV, it stays there longest from 0.71 eV, and that stretch ends at 4.04 eV. It stays under 1 from the plasmon up to 4.04 eV, which is a clear window of 3.02 eV.", "Between 0.5 and 5 eV, a small sphere of it in water absorbs with its most prominent peak at 0.76 eV, where its cross-section for each volume is 49 μm² per μm³ and ε is −3.3 + 1.2i for the polarisation that absorbs most. The sphere's plasmon needs ε₁ near −3.5 and a small ε₂.", "From 0.3 eV, the lowest energy that is looked at, to 0.59 eV, ε₁ is negative for one polarisation and positive for another. But to count as hyperbolic it has to be larger in size than ε₂ in both, and no such range is 0.05 eV wide. Within that stretch it comes nearest at 0.32 eV, where ε is −29 + 25i across c and 9.0 + 10i along c.", "The remaining notes are on the crystal's structure and ground state.", "The magnetic order is undecided, since a rougher run with opposed spins, which are slight within the atomic spheres, ended near or below parallel spins and wasn't followed up.", "The ground state's Fermi level lies about 0.5 eV below a gap of about 3.4 eV, with 1 hole between them for every 12 atoms. The crystal's carriers and moments are those of holes in its anions' p bands. A functional without exact exchange spreads such holes too far, and so can a hybrid on the same symmetric structure. A real crystal would probably trap them, on single anions or in bonds between two, and not be a magnetic metal."]}, "run_times": {"this_property": ["r²SCAN single point with independent-particle optics (12 atoms, 486 k-points, 114 bands, k·p interpolation between the k-points, spin-polarised): 42 s on 16 vCPUs (AMD EPYC)."]}}